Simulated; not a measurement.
{"material": "H-MoSTe (S–Mo–Te from the bottom) on H-MoSTe (Te–Mo–S from the bottom), parallel", "series": ["One layer on H-MoSTe (Te–Mo–S from the bottom), parallel, on a common lattice: the upper layer changes", "H-MoSTe (S–Mo–Te from the bottom) on one layer, parallel, on a common lattice: the lower layer changes", "Bilayers of one compound, trigonal prismatic (H), in which one layer is the mirror image of the other: the compound changes"], "method": "Plane-wave PAW DFT in VASP, with static nuclei and a dipole correction, for a free-standing stack. It's relaxed in r²SCAN+rVV10 at 380 eV and 12×12 k-points, and again in each of rev-vdW-DF2, optB86b-vdW and LDA, on that method's own lattice. The lattice is the lone layer's. HSE06-D3(BJ) gives single points on the r²SCAN+rVV10 structures, at 350 eV and 9×9 k-points. Levels are generalised Kohn–Sham ones, on the mesh and the lines of symmetry, or for HSE06 on its mesh and at the main method's edges and valleys. Spin–orbit coupling is left out unless it's named, and starts with spin were tried in r²SCAN+rVV10. Each layer's type of structure is assumed, and it may never have been made in that form. The whole upper layer is shifted along the cell's long diagonal, and at each shift only its mean place in the plane is held. Each stacking keeps its symmetry, which in the hollows is threefold. Barriers and stresses are read from a Fourier series through those energies and slopes. Real bilayers switch by moving their walls, so the barrier gives no coercive field. Where a gap is closed, or so small that the smearing lets charge cross it, those k-points are too few. So unless a doubt says otherwise, the levels there, and any step and moved electrons, are from single points with 36×36 k-points and a smearing of 0.01 eV. Two hollows whose steps are subtracted share those settings. A stacking's energy is also from those points if both it and the first hollow have one. The structures, modes, binding energies, sliding curves and barriers keep the usual settings. The FFT grids are set by hand, so that compared runs share them, and VASP warns wherever one is under its accurate size.", "definitions": "In the eclipsed stacking the facing anions lie over each other, and the hollow ones are a third and two thirds of the cell's long diagonal from it. A stacking's letters are its planes' sites from the bottom, with capitals for the anions and a space between layers. Two layers are parallel if the sites run the same way from the first plane of each to its second. The binding energy is against the layers alone on the same lattice, per area of one interface, and a spacing is between the facing planes of atoms. The potential's step is the electrostatic potential in the vacuum above less that below, and so is positive where the dipole points up. An electron's vacuum level is that much higher below than above. The polarisation is the dipole per area, which is ε₀ times the step. The moved electrons are those that cross the middle of a gap as the layers are put together.", "known_errors": ["Against measurements, r²SCAN+rVV10's mean absolute error, as a share of their mean, is 16% for the steps of BN's and four dichalcogenides' parallel stacks of 2 to 6 layers (chiefly Wang et al., arXiv:2108.07659, and Cao et al., arXiv:2407.20303; 14 values, mostly too low; 18% in changes between like cases, with 13 of 16 the right way; mark met); 2.8% for a BN bilayer's steps up to 1.7 GPa (arXiv:2609.30491; 5 values, mostly too high; 13% in changes between like cases, with 10 of 10 the right way; mark met); 6% for the splittings at K between the layers of WSe₂ (2 values; 36% in changes between like cases, with 1 of 1 the right way; mark met); 7% for bilayers' shear modes (10 values, mostly too low; 29% in changes between like cases, with 4 of 4 the right way; mark met); 6% for their breathing modes (7 values, mostly too low; 48% in changes between like cases, with 5 of 5 the right way; mark met); 51% for a shear wall's width in WS₂ (Weston et al., arXiv:1911.12664, who don't define it; 1 value, too high; mark missed); 0.3% for hexagonal layers' lattice constants, against their bulk crystals' (11 values, mostly too high; 2.2% in changes between like cases, with 53 of 53 the right way; mark met); 1.6% for the distances between layers' middles, against their bulk crystals' (13 values, mostly too high; 3.4% in changes between like cases, with 67 of 67 the right way; mark met). The marks are our own, and were set beforehand.", "Barriers and binding energies weren't checked against measurements. In an early sample of these bilayers, the bridge's energy differs from the RPA's by 6% (40 cases, and 30% at worst) in r²SCAN+rVV10, and by 77% (40 cases, mostly above, and 124% at worst) in HSE06-D3(BJ). Neither the RPA nor HSE06-D3(BJ) has its own spacings, on which that energy depends steeply.", "The LDA has no long-range dispersion. Its binding energies in an early sample of bilayers differ from r²SCAN+rVV10's by 34% (144 cases, mostly below, and 50% at worst).", "In an early sample, Quantum ESPRESSO differs from VASP by 7% (47 cases, mostly below, and at worst −9.9 against +1.9 mV) in the step, and 11% (56 cases, mostly below, and 18% at worst) in the bridge's energy. Each such percentage is the sum of the differences' sizes over the sum of the values'. A later case can differ by more than the sample's worst.", "A Janus layer's own step differs between the codes through Quantum ESPRESSO's potentials, which were made for PBE. In one MoSSe layer its step is 11% under VASP's with PseudoDojo's and 5% over with SG15's, while harder potentials move VASP's by under 2%.", "Band edges and gaps weren't checked against measurements. These methods' gaps, HSE06's included, are usually under a free layer's quasiparticle gap."], "doubts": ["Some of these results are doubtful; see the notes after them."], "layers_from_the_bottom": [{"layer": "H-MoSTe (Te–Mo–S from the bottom)", "structure": "trigonal prismatic (H)", "r²SCAN+rVV10": {"own_lattice_constant_A": 3.35, "strain_percent": 0.0, "size_of_its_own_step_V": 1.521}}, {"layer": "H-MoSTe (S–Mo–Te from the bottom)", "structure": "trigonal prismatic (H)", "r²SCAN+rVV10": {"own_lattice_constant_A": 3.35, "strain_percent": 0.0, "size_of_its_own_step_V": 1.521}}], "symmetry": "The two hollow stackings are each other's mirror images, with the same energy and opposite dipoles. So only the first is listed, and the bridge and the eclipsed stacking have no vertical dipole.", "lattice_constant_A": {"r²SCAN+rVV10": 3.35, "rev-vdW-DF2": 3.342, "optB86b-vdW": 3.339, "LDA": 3.292}, "binding_energy_in_the_lower_hollow_meV_per_A2": {"r²SCAN+rVV10": 22.26, "LDA": 14.53}, "stackings": {"first hollow": {"sites": "AbA BcB", "spacing_A": {"r²SCAN+rVV10": 2.994, "rev-vdW-DF2": 2.913, "optB86b-vdW": 2.93, "LDA": 2.778}, "potential's_step_mV": {"r²SCAN+rVV10": -80.4, "rev-vdW-DF2": -90.7, "optB86b-vdW": -86.5, "LDA": -120.0, "HSE06-D3(BJ)": -74.9}, "upward_force_left_on_the_upper_layer_eV_per_A_per_cell": {"HSE06-D3(BJ)": -0.133}, "electrons_moved_up_1e12_per_cm2": {"r²SCAN+rVV10": [2.65]}, "rise_of_the_mean_potential_at_the_atoms_between_the_layers_mV": {"r²SCAN+rVV10": -79.0, "rev-vdW-DF2": -89.2, "rev-vdW-DF2 with spin–orbit coupling": -89.2, "optB86b-vdW": -85.2, "LDA": -117.8, "HSE06": -74.2}, "shear_mode_of_rigid_layers_per_cm": {"r²SCAN+rVV10": 17.7, "rev-vdW-DF2": 18.5, "optB86b-vdW": 18.1, "LDA": 20.7}, "breathing_mode_of_rigid_layers_per_cm": {"r²SCAN+rVV10": 31.0, "rev-vdW-DF2": 31.9, "optB86b-vdW": 31.2, "LDA": 33.4}, "gap_eV": {"r²SCAN+rVV10": 0.344, "LDA": 0.051, "HSE06": 0.708}, "valence_and_conduction_edges_against_the_vacuum_above_eV": {"r²SCAN+rVV10": [-3.861, -3.517], "LDA": [-3.767, -3.716], "HSE06": [-4.011, -3.303]}, "their_places": {"r²SCAN+rVV10": ["Γ, with 47% and 53% on the layers from the bottom", "K, with 100% and 0% on the layers from the bottom"], "rev-vdW-DF2 with spin–orbit coupling": ["Γ, with 47% and 53% on the layers from the bottom", "0.56 of the way from Γ to K, with 78% and 22% on the layers from the bottom"], "HSE06": ["Γ, with 47% and 53% on the layers from the bottom", "K, with 100% and 0% on the layers from the bottom"]}, "splitting_of_the_top_two_filled_levels_at_K_meV": {"r²SCAN+rVV10": 80.0, "rev-vdW-DF2": 90.0, "rev-vdW-DF2 with spin–orbit coupling": 90.0, "optB86b-vdW": 86.0, "LDA": 120.0, "HSE06": 75.0}}, "bridge": {"sites": "midway between the hollows", "energy_over_the_first_hollow_meV_per_cell": {"r²SCAN+rVV10": 17.85, "LDA": 22.49, "HSE06-D3(BJ)": 29.03}, "spacing_A": {"r²SCAN+rVV10": 3.102, "LDA": 2.908}, "upward_force_left_on_the_upper_layer_eV_per_A_per_cell": {"HSE06-D3(BJ)": -0.123}}, "eclipsed": {"sites": "AbA AbA", "energy_over_the_first_hollow_meV_per_cell": {"r²SCAN+rVV10": 85.57, "optB86b-vdW": 86.39, "LDA": 88.69, "HSE06-D3(BJ)": 143.2}, "spacing_A": {"r²SCAN+rVV10": 3.662, "rev-vdW-DF2": 3.585, "optB86b-vdW": 3.592, "LDA": 3.577}, "upward_force_left_on_the_upper_layer_eV_per_A_per_cell": {"HSE06-D3(BJ)": -0.094}}}, "sliding_between_the_hollows": {"change_in_the_step_from_the_first_to_the_second_mV": {"r²SCAN+rVV10": 160.7, "rev-vdW-DF2": 181.4, "optB86b-vdW": 173.1, "LDA": 239.9, "HSE06-D3(BJ)": 149.9}, "half_the_change_in_polarisation_pC_per_m": {"r²SCAN+rVV10": 0.712, "rev-vdW-DF2": 0.803, "optB86b-vdW": 0.766, "LDA": 1.062, "HSE06-D3(BJ)": 0.663}, "methods_agree_on_that_change's_sign": "yes", "barrier_from_the_lower_hollow_meV_per_cell": {"r²SCAN+rVV10": 17.85, "LDA": 22.49}, "barrier_from_the_lower_hollow_meV_per_A2": {"r²SCAN+rVV10": 1.837, "LDA": 2.397}, "largest_shear_stress_out_of_the_lower_hollow_MPa": {"r²SCAN+rVV10": 478.0, "optB86b-vdW": 503.0, "LDA": 643.0}}, "lone_wall_between_opposite_domains": {"model": "These are worked out from each method's sliding curve and the layer's stiffness, by the continuum Frenkel–Kontorova model of two flat sheets that share the strain, and not from a cell with a wall in it. A shear wall runs along the slip, and a tensile one across it. The width is the slip over its steepest gradient.", "layer's_C11_and_C12_N_per_m": {"r²SCAN+rVV10": [114.6, 24.9], "rev-vdW-DF2": [110.9, 23.5], "optB86b-vdW": [112.0, 23.7], "LDA": [120.5, 24.9]}, "shear_wall's_energy_eV_per_nm": {"r²SCAN+rVV10": 0.925, "rev-vdW-DF2": 0.953, "optB86b-vdW": 0.937, "LDA": 1.079}, "shear_wall's_width_nm": {"r²SCAN+rVV10": 3.77, "rev-vdW-DF2": 3.56, "optB86b-vdW": 3.65, "LDA": 3.35}, "tensile_wall's_energy_eV_per_nm": {"r²SCAN+rVV10": 1.478, "rev-vdW-DF2": 1.518, "optB86b-vdW": 1.493, "LDA": 1.713}, "tensile_wall's_width_nm": {"r²SCAN+rVV10": 6.03, "rev-vdW-DF2": 5.67, "optB86b-vdW": 5.81, "LDA": 5.32}}, "r²SCAN+rVV10_along_the_long_diagonal": {"shift_from_the_eclipsed_stacking_A": [0.0, 0.967, 1.934, 2.417, 2.901], "energy_meV_per_cell": [85.57, 54.83, 0.0, 10.14, 17.85], "spacing_A": [3.662, 3.378, 2.994, 3.056, 3.102], "potential's_step_mV": [0.0, -13.3, -80.4, -51.8, 0.0]}, "r²SCAN+rVV10_structure_in_the_first_hollow": {"cell_A": [[2.9009, -1.6749, 0.0], [2.9009, 1.6749, 0.0], [0.0, 0.0, 24.0]], "fractional_positions": {"Te": "0.0000 0.0000 0.2975; 0.3333 0.3333 0.7025", "Mo": "0.3333 0.3333 0.3763; 0.6667 0.6667 0.6237", "S": "0.0000 0.0000 0.4376; 0.3333 0.3333 0.5624"}}, "notes_on_the_results": {"doubts": ["In LDA the gap in the first hollow is under 0.15 eV, or closed (bands that overlap can show as a negative gap, or as a small positive one). So small a gap is rough, since the k-mesh and the smearing can move it by a few hundredths of an eV or more."]}, "run_times": ["r²SCAN+rVV10 relaxation in VASP, 7 runs (3 to 6 atoms): 57 to 195 s each on 8 vCPUs (AMD EPYC, Intel Xeon).", "r²SCAN+rVV10 relaxation in VASP, 4 runs (6 atoms): 173 to 405 s each on 16 vCPUs (AMD EPYC).", "r²SCAN+rVV10 single point and bands in VASP (6 atoms): 133 s on 16 vCPUs (AMD EPYC).", "r²SCAN+rVV10 single points in VASP (6 atoms): 584 s on 8 vCPUs (AMD EPYC).", "rev-vdW-DF2 relaxation in VASP, 9 runs (3 to 6 atoms): 31 to 369 s each on 8 vCPUs (AMD EPYC, Intel Xeon).", "rev-vdW-DF2 single point and bands in VASP (6 atoms): 79 s on 8 vCPUs (Intel Xeon).", "rev-vdW-DF2 single point and bands with spin–orbit coupling in VASP (6 atoms): 305 s on 16 vCPUs (AMD EPYC).", "rev-vdW-DF2 single points in VASP (6 atoms): 179 s on 8 vCPUs (Intel Xeon).", "optB86b-vdW relaxation in VASP, 9 runs (3 to 6 atoms): 80 to 246 s each on 8 vCPUs (AMD EPYC, Intel Xeon).", "optB86b-vdW single point and bands in VASP (6 atoms): 91 s on 8 vCPUs (AMD EPYC).", "optB86b-vdW single points in VASP (6 atoms): 206 s on 8 vCPUs (AMD EPYC).", "LDA relaxation in VASP, 9 runs (3 to 6 atoms): 19 to 265 s each on 8 vCPUs (AMD EPYC, Intel Xeon).", "LDA single point and bands in VASP (6 atoms): 101 s on 8 vCPUs (AMD EPYC).", "LDA single point and bands in VASP (6 atoms): 80 s on 32 vCPUs (Intel Xeon).", "LDA single points in VASP (6 atoms): 136 s on 8 vCPUs (Intel Xeon).", "HSE06-D3(BJ) single point in VASP, 3 runs (6 atoms): 645 to 1,390 s each on 32 vCPUs (AMD EPYC).", "r²SCAN+rVV10 single points with spin in VASP (6 atoms): 450 s on 8 vCPUs (AMD EPYC).", "r²SCAN+rVV10 single points of the layers, together and alone, in VASP (6 atoms): 171 s on 8 vCPUs (AMD EPYC)."]}